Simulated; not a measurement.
{"formula": "Rb2Ga(IO3)6", "space_group": "R-3", "property": "relaxed structure and formation energy", "method": {"name": "r²SCAN", "program": "our DFT code", "known_error": "On oxides and halides in our tests, it missed measured formation enthalpies by 0.07 eV per atom and volumes by 1% on average. Its competing phases and elements may have used any of our builds. Put on one zero, their energies agreed within 0.13 meV per atom in nine of ten, but about one magnetic run in fifty ended in another state."}, "notes": ["A learned potential took the relaxation's first steps, and DFT finished it. No distortion of lower symmetry was looked for, except any that an order of spins or orbitals brings, so the crystal may be unstable against one.", "The values with spin–orbit coupling rest on a further run, with no atom moved and the spins started along c. All the others leave it out. In our tests on six compounds, our DFT code and VASP differed by 0.01 eV per atom on average in the coupling's effect on the formation energy.", "The hull is built from a list of measured and predicted phases of these elements, in the same method. Most of those were relaxed by a learned potential and then loosely by DFT, which in a few left the potential's cell as it was.", "The states at the Fermi level are averaged over about 0.1 eV.", "A label such as O1 counts that element's sites, in the structure's order.", "The formation energy is relative to bcc Rb, α-Ga, solid I₂ and O₂ molecules.", "Our list of phases has no other structure of this formula, so none was compared.", "Without a U, r²SCAN can turn an insulating oxide or halide with moments into a metal.", "r²SCAN can give a metal moments that are too large, or that the real one lacks, and can choose the wrong order."], "caution": "Some of these results are doubtful; see the notes after them.", "structure": {"cell": {"a": 11.447, "c": 11.304}, "sites": [["Rb", "6c", 0, 0, 0.3337], ["Ga", "3a", 0, 0, 0], ["I", "18f", 0.0247, 0.4101, 0.7753], ["O", "18f", 0.0403, 0.5685, 0.3655], ["O", "18f", 0.0642, 0.541, 0.123], ["O", "18f", 0.0653, 0.1548, 0.1085]], "relaxed_in": "r²SCAN", "before_relaxation": {"source": "a guess, made by putting other elements into another crystal's structure, and relaxing or resizing it with learned potentials", "space_group": "R-3", "cell": {"a": 11.38, "c": 11.352}, "sites": [["Rb", "6c", 0, 0, 0.3322], ["Ga", "3a", 0, 0, 0], ["I", "18f", 0.0229, 0.4086, 0.7765], ["O", "18f", 0.0442, 0.5709, 0.3646], ["O", "18f", 0.067, 0.541, 0.1211], ["O", "18f", 0.0688, 0.1557, 0.1081]]}}, "values": {"formation_energy_eV_per_atom": -0.684, "energy_above_hull_meV_per_atom": 17, "cohesive_energy_eV_per_atom": 3.02, "band_gap_eV": 0.0, "states_at_fermi_level_per_eV_per_atom": 0.3, "unenhanced_sommerfeld_coefficient_mJ_per_K2_per_mol_of_atoms": 0.71, "density_g_per_cm3": 5.01, "volume_Å3_per_atom": 15.84, "magnetic_order": "ferromagnetic", "kind_of_order_is_decided_in_this_method": false, "net_moment_μB_per_formula_unit": 0.83, "formation_energy_with_spin_orbit_eV_per_atom": -0.67, "band_gap_with_spin_orbit_eV": 0.0, "states_at_fermi_level_with_spin_orbit_per_eV_per_atom": 0.3, "dimensions_of_bonding": 3, "is_polar": false, "nearest_neighbours_Å": {"I–O": 1.8, "Ga–O": 1.97, "Rb–O": 2.97}, "neighbours": {"Rb": "9 O (3 at 2.97, 3 at 2.98 and 3 at 3.01 Å) [3 more O at 3.57 Å]", "Ga": "6 O at 1.97 Å [GaO₆ octahedron, angles 85 to 95°]", "I": "3 O (1 at 1.80, 1 at 1.82 and 1 at 1.84 Å) [IO₃ trigonal pyramid]", "O1": "1 I at 1.82 Å and 1 Rb at 2.98 Å", "O2": "1 I at 1.80 Å and 1 Rb at 3.01 Å", "O3": "1 I at 1.84 Å, 1 Ga at 1.97 Å (I–O–Ga 133°) and 1 Rb at 2.97 Å"}, "shortest_distances_of_other_pairs_Å": {"Rb–Rb": 3.76, "Rb–Ga": 3.77}, "lowest_mixture_of_other_formulas": [{"formula": "Ga(IO3)3", "space_group": "P6_3", "share_of_atoms": 0.481, "formation_energy_eV_per_atom": -0.623, "structure_is_from": "the Materials Project"}, {"formula": "RbIO3", "space_group": "R3m", "share_of_atoms": 0.37, "formation_energy_eV_per_atom": -1.006, "structure_is_by_analogy": true}, {"formula": "I2O5", "space_group": "P2_1/c", "share_of_atoms": 0.13, "formation_energy_eV_per_atom": -0.221, "structure_is_from": "the Materials Project"}, {"formula": "O2", "space_group": "C2/m", "share_of_atoms": 0.018, "formation_energy_eV_per_atom": -0.028, "structure_is_from": "the Materials Project"}], "energy_above_that_mixture_meV_per_atom": 17}, "notes_on_the_results": {"notes": ["Through its 6 O, Ga shares corners with 6 I. Through its 3 O, I shares a corner with 1 Ga. That count leaves out Rb.", "The relaxed crystal is itself among the listed phases, one built by analogy with a form of Rb₂InI₆O₁₈.", "The magnetic order is undecided, since no order with opposed spins was tried.", "Its Fermi level lies about 0.1 eV below a gap of about 3.7 eV, with 1 hole between them for every 27 atoms. A functional without exact exchange, or a high symmetry, can spread out a carrier that the real crystal traps."]}, "run_times": {"relaxation_and_ground_state": ["The learned potential PET-MAD, first guess at the structure, which DFT may not use (27 atoms): 11 s on 4 vCPUs (AMD EPYC).", "Our DFT code, r²SCAN single point, 2 runs (27 atoms): 28 s (54 k-points, light settings) and 39 s (3×3×3 k-mesh, spin-polarised) on 4 vCPUs (Intel Xeon).", "Our DFT code, r²SCAN single point, 4 runs (27 atoms): from 11 s (54 k-points, spin-polarised, light settings) to 38 s (250 k-points, spin-polarised) on 16 vCPUs (Intel Xeon), summing to 81 s.", "Our DFT code, r²SCAN relaxation (27 atoms, 100 k-points, spin-polarised, 7 steps): 39 s on 16 vCPUs (Intel Xeon).", "Our DFT code, r²SCAN single point with band energies, 3 runs (27 atoms, 250 k-points, spin-polarised): from 44 s (bands at 7 k-points) to 1.7 min (bands at 40 k-points) on 16 vCPUs (Intel Xeon), summing to 4.0 min.", "Our DFT code, r²SCAN single point with density of states (27 atoms, 54 k-points, 432-point k-mesh for the density of states, spin-polarised): 42 s on 16 vCPUs (Intel Xeon).", "Our DFT code, r²SCAN+SOC single point with density of states (27 atoms, 54 k-points, 432-point k-mesh for the density of states): 2.4 min on 16 vCPUs (Intel Xeon).", "Together these used 2.5 vCPU-hours."]}}